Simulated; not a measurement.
{"formula": "BaMg2AuIn", "space_group": "I4mm", "property": "relaxed structure and formation energy", "method": {"name": "r²SCAN", "program": "our DFT code", "known_error": "On alloys and other crystals with few anions or none in our tests, it missed measured formation enthalpies by 0.05 eV per atom and volumes by 1.5% on average. Its competing phases and elements may have used any of our builds. Put on one zero, their energies agreed within 0.13 meV per atom in nine of ten, but about one magnetic run in fifty ended in another state."}, "notes": ["A learned potential took the relaxation's first steps, and DFT finished it. No distortion of lower symmetry was looked for, except any that an order of spins or orbitals brings, so the crystal may be unstable against one.", "The values with spin–orbit coupling rest on a further run, with no atom moved. All the others leave it out. In our tests on six compounds, our DFT code and VASP differed by 0.01 eV per atom on average in the coupling's effect on the formation energy.", "The hull is built from a list of measured and predicted phases of these elements, in the same method. Most of those were relaxed by a learned potential and then loosely by DFT, which in a few left the potential's cell as it was.", "In our tests the cohesive energies of 22 transition metals missed by 0.4 eV per atom on average, and a compound carries its elements' errors in proportion.", "The states at the Fermi level are averaged over about 0.1 eV.", "The formation energy is relative to bcc Ba, hcp Mg, fcc Au and tetragonal In.", "Our list of phases has no other structure of this formula, so none was compared."], "caution": "Some of these results are doubtful; see the notes after them.", "structure": {"cell": {"a": 4.7, "c": 12.497}, "sites": [["Ba", "2a", 0, 0, 0], ["Mg", "4b", 0, 0.5, 0.2393], ["Au", "2a", 0, 0, 0.6173], ["In", "2a", 0, 0, 0.3872]], "relaxed_in": "r²SCAN", "before_relaxation": {"source": "a calculated one from the Open Quantum Materials Database", "space_group": "I4mm", "cell": {"a": 4.691, "c": 12.725}, "sites": [["Ba", "2a", 0, 0, 0], ["Mg", "4b", 0, 0.5, 0.2388], ["Au", "2a", 0, 0, 0.6167], ["In", "2a", 0, 0, 0.3861]]}}, "values": {"formation_energy_eV_per_atom": -0.495, "energy_above_hull_meV_per_atom": 65, "cohesive_energy_eV_per_atom": 2.75, "band_gap_eV": 0.0, "states_at_fermi_level_per_eV_per_atom": 0.72, "unenhanced_sommerfeld_coefficient_mJ_per_K2_per_mol_of_atoms": 1.7, "density_g_per_cm3": 5.99, "volume_Å3_per_atom": 27.61, "magnetic_order": "none", "formation_energy_with_spin_orbit_eV_per_atom": -0.505, "band_gap_with_spin_orbit_eV": 0.0, "states_at_fermi_level_with_spin_orbit_per_eV_per_atom": 0.71, "dimensions_of_bonding": 3, "is_polar": true, "nearest_neighbours_Å": {"Mg–Au": 2.8, "Au–In": 2.88, "Ba–In": 3.61}, "neighbours": {"Ba": "4 In at 3.61 Å, 4 Au at 3.63 Å and 8 Mg (4 at 3.80 and 4 at 4.02 Å)", "Mg": "2 Au at 2.80 Å, 2 In at 2.99 Å, 4 Mg at 3.32 Å and 4 Ba (2 at 3.80 and 2 at 4.02 Å) [distorted cuboctahedron]", "Au": "4 Mg at 2.80 Å, 1 In at 2.88 Å and 4 Ba at 3.63 Å", "In": "1 Au at 2.88 Å, 4 Mg at 2.99 Å and 4 Ba at 3.61 Å"}, "lowest_mixture_of_other_formulas": [{"formula": "BaMg4Au2", "space_group": "P4_2/mnm", "share_of_atoms": 0.7, "formation_energy_eV_per_atom": -0.519, "structure_is_from": "Alexandria"}, {"formula": "BaIn2", "space_group": "Imma", "share_of_atoms": 0.3, "formation_energy_eV_per_atom": -0.655, "structure_is_from": "the Materials Project"}], "energy_above_that_mixture_meV_per_atom": 65}, "notes_on_the_results": {"notes": ["In a separate calculation of its elastic constants at 0 K, a strain lowered the structure's energy, so it came out mechanically unstable. These values are for it undistorted.", "No moments survive from a start with parallel spins."]}, "run_times": {"relaxation_and_ground_state": ["The learned potential PET-MAD, first guess at the structure, which DFT may not use (5 atoms): 10 s on 4 vCPUs (Intel Xeon).", "Our DFT code, r²SCAN single point, 4 runs (5 atoms): from 7 s (243 k-points, light settings) to 18 s (800 k-points) on 4 vCPUs (AMD EPYC), summing to 48 s.", "Our DFT code, r²SCAN relaxation (5 atoms, 256 k-points, 7 steps): 19 s on 4 vCPUs (AMD EPYC).", "Our DFT code, r²SCAN single point with band energies (5 atoms, 400 k-points, bands at 153 k-points): 18 s on 4 vCPUs (AMD EPYC).", "Our DFT code, r²SCAN single point with density of states (5 atoms, 147 k-points, 1,176-point k-mesh for the density of states): 16 s on 4 vCPUs (AMD EPYC).", "Our DFT code, r²SCAN+SOC single point with density of states (5 atoms, 147 k-points, 1,176-point k-mesh for the density of states): 17 s on 16 vCPUs (AMD EPYC).", "Together these used 12 vCPU-minutes."]}}